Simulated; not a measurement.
{"material": "amorphous Si₉₄B₆ oxide", "family": "silicate glasses and oxynitrides", "design": {"base": "Si", "second": "B", "second_percent": 6, "third": null, "third_percent": 0, "fourth": null, "fourth_percent": 0, "nitrogen": 0}, "nominal_atomic_percent": {"B": 2.02, "O": 66.33, "Si": 31.65}, "method": "One cell of this glass, which learned potentials quenched from the melt and DFT then relaxed. One cell's values scatter about the glass's. Springs kept the hot anions from pairing. So fast a quench leaves more disorder than a real glass has, and the composition may really crystallise or unmix. VASP then calculated the cells in r²SCAN+rVV10 at one k-point, without spin. A learned potential proposes how the ions follow a strain or a field, and directions in which it slides are pinned. That can leave one cell's modulus a fifth too high. The moduli are Voigt's averages, an upper bound. Neighbours are counted within 1.32 times the cation's usual distance to its three nearest anions, and their means are over the cations. The mean bond length averages each kind of bond's median. The formation energy is from the elements' crystals and molecules, with no correction. The electrons' responses are plain r²SCAN's. The spectrum is of independent electrons on a finer mesh, with the empty bands raised by HSE06's shift. Tauc's line is fitted where α is 30,000 to 200,000 per cm, and no gap is given where it ends well below the cells' lowest transitions. The index is at 633 nm, from ε∞ in a finite field, with that spectrum's dispersion.", "check_against_measurements": {"summary": "Against measurements on dense films and bulk glasses of oxides and oxynitrides, this method's mean error, and its root-mean-square error in a change, were: density 1% low and 5% (45 cases); Young's modulus 18% low and 21% (29 cases); index 1% high and 3% (34 cases); dielectric constant κ 3% low and 37% (76 cases); Tauc gap 13% low and 23% (31 cases, and 1 with no value). Over amorphous materials of all sorts, they were 1% high and 2% for 50 bond lengths, and 1% high and 13% for 53 coordination numbers. No formation energy or thermal conductivity was compared.", "properties": {"density": {"bar": "met", "least_change_taken_as_resolved": "12%"}, "Young's modulus": {"bar": "missed, with an error in a change of 21% (23% among films), against a bar of 11% and 64% for predicting no change", "least_change_taken_as_resolved": "26%"}, "refractive index": {"bar": "missed, with an error in a change of 4.1% among films, against a bar of 3.5% and 19% for predicting no change", "least_change_taken_as_resolved": "7%"}, "dielectric constant κ": {"bar": "missed, with an error in a change of 37% (45% among films), against a bar of 15% and 90% for predicting no change", "least_change_taken_as_resolved": "57%"}, "Tauc gap": {"bar": "missed, with an error in a change of 23%, against a bar of 9% and 39% for predicting no change", "least_change_taken_as_resolved": "26%"}, "mean bond length": {"bar": "missed, with an error in a change of 2.7% among films, against a bar of 2% and 22% for predicting no change", "least_change_taken_as_resolved": "4%"}, "mean coordination number": {"bar": "missed, with an error in a change of 13% (15% among films), against a bar of 10% and 69% for predicting no change", "least_change_taken_as_resolved": "17%"}}}, "atoms_in_the_cell": {"B": 2, "O": 67, "Si": 32}, "density_g_per_cm3": 2.143, "youngs_modulus_gpa": 54.402, "mean_coordination": 3.941, "mean_bond_length_angstrom": 1.611, "formation_energy_ev_per_atom": -2.932, "static_dielectric_constant": 3.557, "refractive_index": 1.447, "tauc_gap_ev": 8.245, "bulk_modulus_gpa": 29.521, "shear_modulus_gpa": 22.803, "electronic_dielectric_constant": 2.074, "hse06_gap_between_levels_at_gamma_ev": 7.124, "failures": [], "structure_from_the_learned_potential": {"cubic_cell_side_angstrom": 11.579, "positions_angstrom": {"B": [[1.044, 2.968, 4.245], [3.524, 10.915, 0.078]], "O": [[5.602, 7.423, 10.011], [1.587, 4.971, 10.362], [5.337, 6.929, 7.349], [1.905, 5.904, 3.834], [5.578, 5.02, 9.198], [9.873, 5.22, 0.103], [10.767, 7.705, 11.532], [8.443, 5.145, 2.168], [3.58, 0.969, 4.201], [2.201, 10.578, 3.033], [6.838, 0.99, 6.968], [2.384, 0.079, 0.258], [6.165, 5.493, 5.324], [6.608, 0.439, 0.387], [5.662, 3.371, 6.641], [1.207, 8.863, 1.329], [2.199, 3.103, 3.534], [1.811, 7.54, 10.821], [0.254, 8.836, 5.543], [7.763, 2.976, 3.382], [10.199, 2.509, 9.315], [6.097, 2.481, 8.961], [6.732, 11.456, 9.336], [8.234, 3.185, 7.561], [10.521, 2.186, 6.746], [3.589, 5.08, 5.835], [8.821, 1.055, 10.928], [6.659, 9.524, 11.078], [1.216, 6.378, 6.26], [7.538, 7.758, 6.323], [4.721, 3.374, 4.274], [11.28, 5.459, 2.208], [9.671, 6.43, 9.431], [0.747, 1.783, 4.84], [5.442, 3.167, 11.28], [3.437, 4.439, 0.538], [4.196, 10.072, 4.65], [10.984, 6.592, 4.459], [10.99, 11.34, 5.821], [8.696, 0.903, 2.01], [3.175, 7.68, 5.367], [4.215, 2.371, 1.982], [9.776, 1.538, 4.307], [1.448, 0.388, 9.455], [3.471, 8.284, 2.871], [1.842, 2.527, 11.237], [0.593, 6.584, 8.734], [3.323, 6.476, 8.971], [4.498, 11.21, 10.746], [6.068, 9.824, 7.386], [10.474, 11.453, 9.207], [1.961, 10.905, 5.648], [0.668, 10.05, 7.791], [3.574, 3.454, 9.569], [0.459, 9.719, 10.437], [8.099, 7.295, 11.257], [11.398, 1.064, 11.329], [5.84, 4.451, 1.943], [7.666, 2.935, 0.831], [10.392, 7.11, 6.994], [10.513, 4.592, 7.785], [7.749, 8.32, 8.904], [10.101, 3.154, 2.116], [5.587, 7.889, 4.672], [8.359, 10.342, 7.362], [3.667, 9.826, 0.874], [0.176, 4.018, 4.366]], "Si": [[4.133, 8.491, 4.349], [0.573, 10.283, 6.19], [9.842, 3.125, 7.858], [9.6, 6.684, 11.015], [0.629, 8.455, 11.439], [6.963, 11.171, 7.761], [9.948, 4.725, 1.646], [4.734, 3.619, 1.075], [2.612, 3.849, 10.825], [11.49, 7.288, 5.829], [7.364, 3.93, 2.109], [1.408, 1.019, 10.964], [5.031, 4.337, 5.52], [7.03, 8.131, 10.342], [7.494, 8.934, 7.437], [3.669, 2.416, 3.513], [10.226, 1.146, 10.191], [0.366, 10.754, 9.196], [1.868, 6.409, 9.682], [5.186, 3.541, 9.73], [2.596, 9.368, 2.013], [6.123, 11.026, 10.773], [6.146, 7.008, 5.918], [10.699, 6.128, 8.25], [10.883, 1.322, 5.451], [6.749, 2.532, 7.487], [2.952, 11.077, 4.389], [2.526, 6.209, 5.327], [9.124, 2.131, 2.986], [4.946, 6.481, 8.866], [0.328, 5.502, 3.691], [7.924, 1.333, 0.642]]}}, "structure_relaxed_by_dft": {"cubic_cell_side_angstrom": 11.557, "positions_angstrom": {"B": [[1.044, 2.955, 4.22], [3.511, 10.891, 0.073]], "O": [[5.581, 7.412, 9.99], [1.573, 4.964, 10.322], [5.339, 6.918, 7.323], [1.916, 5.892, 3.824], [5.57, 5.011, 9.162], [9.841, 5.19, 0.097], [10.741, 7.673, 11.514], [8.436, 5.156, 2.183], [3.58, 0.965, 4.19], [2.201, 10.549, 3.038], [6.848, 0.988, 6.943], [2.377, 0.086, 0.269], [6.172, 5.468, 5.302], [6.568, 0.452, 0.38], [5.654, 3.358, 6.633], [1.195, 8.834, 1.341], [2.199, 3.094, 3.506], [1.81, 7.527, 10.804], [0.275, 8.818, 5.526], [7.729, 2.99, 3.391], [10.19, 2.51, 9.302], [6.093, 2.47, 8.947], [6.723, 11.432, 9.308], [8.23, 3.186, 7.55], [10.521, 2.178, 6.74], [3.591, 5.064, 5.832], [8.787, 1.074, 10.914], [6.643, 9.513, 11.061], [1.211, 6.356, 6.247], [7.555, 7.731, 6.308], [4.718, 3.363, 4.261], [11.275, 5.441, 2.188], [9.641, 6.411, 9.409], [0.738, 1.765, 4.805], [5.438, 3.189, 11.259], [3.423, 4.455, 0.53], [4.204, 10.046, 4.645], [10.968, 6.581, 4.438], [10.974, 11.31, 5.813], [8.646, 0.908, 2.017], [3.185, 7.661, 5.369], [4.219, 2.372, 1.964], [9.734, 1.531, 4.317], [1.426, 0.392, 9.449], [3.47, 8.255, 2.869], [1.833, 2.529, 11.227], [0.586, 6.601, 8.711], [3.314, 6.468, 8.938], [4.477, 11.184, 10.707], [6.068, 9.799, 7.354], [10.434, 11.427, 9.208], [1.976, 10.885, 5.66], [0.659, 10.022, 7.789], [3.566, 3.441, 9.55], [0.448, 9.699, 10.435], [8.072, 7.272, 11.244], [11.362, 1.065, 11.327], [5.819, 4.48, 1.946], [7.637, 2.951, 0.842], [10.364, 7.108, 6.972], [10.511, 4.59, 7.761], [7.734, 8.302, 8.891], [10.07, 3.145, 2.126], [5.597, 7.857, 4.648], [8.366, 10.317, 7.348], [3.652, 9.798, 0.87], [0.183, 4.011, 4.358]], "Si": [[4.142, 8.465, 4.341], [0.584, 10.259, 6.188], [9.839, 3.125, 7.844], [9.571, 6.659, 10.995], [0.621, 8.431, 11.428], [6.964, 11.146, 7.736], [9.931, 4.714, 1.646], [4.722, 3.638, 1.073], [2.599, 3.849, 10.801], [11.469, 7.275, 5.81], [7.34, 3.953, 2.119], [1.395, 1.022, 10.961], [5.029, 4.322, 5.508], [7.01, 8.116, 10.329], [7.497, 8.909, 7.42], [3.668, 2.409, 3.493], [10.194, 1.151, 10.185], [0.349, 10.729, 9.191], [1.862, 6.406, 9.655], [5.179, 3.537, 9.706], [2.588, 9.336, 2.016], [6.102, 11.012, 10.742], [6.16, 6.984, 5.898], [10.676, 6.127, 8.229], [10.861, 1.312, 5.44], [6.749, 2.526, 7.474], [2.957, 11.052, 4.39], [2.529, 6.194, 5.322], [9.084, 2.129, 2.998], [4.936, 6.473, 8.837], [0.338, 5.491, 3.674], [7.882, 1.346, 0.646]]}}, "run_times": ["melt and quench on the learned potential PET-MAD-S 1.6, 6 runs (101 atoms): 6,610 to 9,599 s each on 4 vCPUs (AMD EPYC).", "r²SCAN+rVV10 relaxation in VASP, 6 runs (101 atoms): 222 to 418 s each on 16 vCPUs (AMD EPYC, Intel Xeon).", "r²SCAN response to a field in VASP, 4 runs (101 atoms): 760 to 2,223 s each on 16 vCPUs (AMD EPYC, Intel Xeon).", "r²SCAN response to a field in VASP (again, by damped steps, as the Born charges had missed their sum rule), 2 runs (101 atoms): 896 to 1,574 s each on 16 vCPUs (AMD EPYC, Intel Xeon).", "r²SCAN+rVV10 force constants in VASP, 4 runs (101 atoms): 462 to 653 s each on 16 vCPUs (Intel Xeon).", "r²SCAN+rVV10 elastic constants in VASP, 5 runs (101 atoms): 602 to 903 s each on 16 vCPUs (AMD EPYC, Intel Xeon).", "HSE06 levels in VASP, 4 runs (101 atoms): 121 to 210 s each on 16 vCPUs (AMD EPYC, Intel Xeon).", "r²SCAN optical spectrum in VASP, 4 runs (101 atoms): 443 to 631 s each on 16 vCPUs (AMD EPYC, Intel Xeon).", "r²SCAN+rVV10 elastic constants in VASP, with no result: 966 s on 16 vCPUs (AMD EPYC)."]}